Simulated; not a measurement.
{"formula": "Yb2O2(CO3)", "space_group": "Cmcm", "property": "altermagnetism and spin splitting", "method": {"name": "r²SCAN", "program": "dft", "known_error": "Its classing of a given order agreed with a second analysis for all 137 antiferromagnets in our tests, and r²SCAN overstated the largest splitting by 40% in the one metal that we set against photoemission (Yang et al., arXiv:2405.12575)."}, "notes": ["These values belong to the calculated collinear order, which may well not be the real one, and another order would have others.", "The remaining notes are on the crystal's structure and ground state.", "r²SCAN binds trivalent Yb too weakly, by about 0.6 eV for each Yb atom beyond its usual error, and divalent YbCl₂ by 0.4, in our tests against measurement. It also puts Yb's filled 4f levels too high, which narrows the gap of a compound of divalent Yb or closes it.", "Beside the open 4f shell of trivalent Ce, Eu or Yb, the gap in r²SCAN usually opens at the 4f levels, and was 4 to 8 times too narrow in our tests on five oxides.", "r²SCAN can choose the wrong magnetic order, or give one to a crystal that really has none."], "caution": "Some of these results are doubtful; see the notes after them.", "structure": {"cell": {"a": 3.725, "b": 6.731, "c": 14.812}, "sites": [["Yb", "8f", 0, 0.1666, 0.0928], ["C", "4c", 0, 0.4251, 0.25], ["O", "4c", 0, 0.2367, 0.25], ["O", "8f", 0, 0.1635, 0.5572], ["O", "8f", 0, 0.4864, 0.673]], "relaxed_in": "r²SCAN", "starting_structure": "a guess, made by putting other elements into another crystal's structure, and relaxing or resizing it with learned potentials"}, "values": {"is_altermagnet": true, "largest_spin_moment_within_a_sphere_μB": 0.91, "wave_type": "d", "mean_splitting_in_the_top_1_eV_of_filled_states_eV": 0.003, "mean_splitting_in_the_bottom_1_eV_of_empty_states_eV": 0.0, "largest_splitting_in_those_filled_states_eV": 0.076, "is_clearly_below_other_sorts_of_order": false, "best_other_order_less_best_altermagnet_meV_per_magnetic_atom": 0.0}, "ground_state": {"method": "r²SCAN", "program": "dft", "energy_above_hull_meV_per_atom": 0, "magnetic_order": "antiferromagnetic"}, "notes_on_the_results": {"notes": ["In the calculated order, spins are parallel out to 3.85 Å, and opposed in all of the Yb–Yb pairs at 4.66 Å and in none at 5.14 Å. The real crystal's pattern can be another.", "It is an altermagnet, of d-wave type. No translation or inversion takes one spin's atoms to the other's, but a twofold rotation does. So the two spins' bands are split, with a sign that changes across two surfaces through Γ. Of the orders that were searched, the best that isn't an altermagnet lies within 1 meV per Yb of it, which is too close to rank. That compares the best order of each sort on the structure and k-points of the search's rougher runs, and so leaves out what each gains by relaxing. An order that alternates from cell to cell is no altermagnet. For each of the 5 distinct ways to double the cell, the one that is most like this order was also run, with no atom moved from this order's own relaxed structure. The lowest of those, which alternates across the (010) planes, lies within 1 meV per Yb of it, which is too close to rank. The energy that is given for the best other order counts the lowest of the doubled cells too.", "The splittings leave out spin–orbit coupling, and are between each band and the same band of the other spin at its k-point. A mean splitting is over a mesh of 1,009 k-points that is skewed to keep off the planes where symmetry allows no splitting. The largest splitting found in the top 1 eV of the filled states is 0.076 eV, between −0.97 and −0.89 eV from the valence top, at a point near k = (0.01, 0.63, 0.23). Bands are paired in order of energy, which understates a splitting where they cross. Here k is in the reciprocal axes of the conventional cell."]}, "run_times": {"this_property": ["r²SCAN single point with band energies, 2 runs (16 atoms, 300 k-points, bands at 252 k-points, spin-polarised): 55 to 61 s each on 16 vCPUs (Intel Xeon).", "r²SCAN single point, 6 runs (spin-polarised): from 19 s (16 atoms, 128 k-points) to 34 s (32 atoms, 64 k-points) on 16 vCPUs (Intel Xeon), summing to 2.7 min.", "Together these used 74 vCPU-minutes."]}}